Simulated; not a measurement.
{"formula": "Cs7Au4F", "space_group": "C2/m", "property": "Bader charges", "method": {"name": "r²SCAN, with Bader's analysis of the density", "program": "our DFT code", "known_error": "In our tests on over 100 crystals, our DFT code's and VASP's mean charges of an element differed by 0.01 e in the median, and by about 0.3 e at most, in perchlorates, where our DFT code's match a calculation with all the electrons."}, "notes": ["Sites are numbered by element in the order of the structure's list, and are given only where an element's atoms differ by 0.05 e or more.", "A Bader charge is not an oxidation state: in a salt it's usually smaller, and in an alloy it also counts how the atoms share the space.", "Our own script averages the atoms' charges, and gives any maximum of the density on a bond between two like atoms of a non-metal or metalloid to those atoms.", "Electrons between the atoms, as in an electride, count as an atom's unless the density has a maximum there.", "The values leave out spin–orbit coupling."], "caution": "The crystal's structure or ground state is in some doubt; see the notes after the results.", "structure": {"cell": {"a": 18.709, "b": 5.938, "c": 13.088, "beta": 129.97}, "sites": [["Cs", "2a", 0, 0, 0], ["Cs", "4i", 0.1349, 0, 0.5453], ["Cs", "4i", 0.288, 0, 0.1542], ["Cs", "4i", 0.4336, 0, 0.7398], ["Au", "4i", 0.0838, 0, 0.7984], ["Au", "4i", 0.2201, 0, 0.3598], ["F", "2b", 0, 0.5, 0]], "relaxed_in": "r²SCAN", "starting_structure": "a calculated one from the Alexandria database"}, "values": {"mean_charges_e": {"Cs": 0.7, "Au": -0.97, "F": -0.9}, "charges_of_unlike_sites_e": {"Cs1": 0.79, "Cs2": 0.66, "Cs3": 0.66, "Cs4": 0.75, "Au1": -1.02, "Au2": -0.92}, "mean_basin_volumes_Å3": {"Cs": 43.4, "Au": 51.0, "F": 21.4}, "electrons_outside_the_atoms_per_formula_unit": 0.13}, "ground_state": {"method": "r²SCAN", "program": "our DFT code", "energy_above_hull_meV_per_atom": 47, "magnetic_order": "ferromagnetic", "kind_of_order_is_decided_in_this_method": false}, "notes_on_the_results": {"notes": ["The density has maxima away from the nuclei, whose 0.13 electrons per formula unit belong to no atom.", "The basins leave out 5% of the cell, where the density is under 0.001 electrons per bohr³ or belongs to no atom.", "The remaining notes are on the crystal's structure and ground state.", "The magnetic order is undecided, since no order with opposed spins was tried. DFT often gives a metal weak moments that the real one lacks, so this one's may not be real."]}, "run_times": {"this_property": ["Our DFT code, r²SCAN single point with Bader charges (12 atoms, 180 k-points, spin-polarised): 3.9 min on 16 vCPUs (Intel Xeon)."]}}